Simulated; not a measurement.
{"formula": "LaNiGe3", "space_group": "I4mm", "property": "orbital make-up of the electronic states", "method": {"name": "r²SCAN, with Löwdin's projections of the states", "program": "our DFT code", "known_error": "In our tests on 61 crystals, our DFT code and VASP agreed within 0.05 eV on a centre and 1 point on a share nine times in ten, but another choice of orbitals often changes a share by 10 to 60% of itself, and typically moves a centre by 0.1 eV, or by 0.3 for an early metal's d and 0.7 for a metal's p."}, "notes": ["Our DFT code projects the states on free atoms' orbitals, made orthogonal by Löwdin's method, and our own script averages over energy, so counts and shares are approximate.", "A shell's centre is the mean energy of the middle 80% of its filled states, over all its element's atoms, and its marks are the means around their 10% and 90% points. Its count includes its share of the bonds, so a formally empty shell has one too.", "Energies are from the Fermi level, and states are counted down to −12 eV, or −17 for La 5d, Ge 4s and Ge 4p. A shell may have gaps between its marks, so its centre is a mean and needn't be a level. Weight in a distant band can pull a mark far out, and the centre too.", "Densities of states are of both spins, and are converged to about 5%, except beside narrow peaks and in dips. Those at the Fermi level are averaged over about 0.1 eV, so beside a steep edge they take in its tail.", "The rest of the states lies in shells that aren't named, such as most elements' outer s, or in no orbital, as between the atoms. Most metals' empty p shells aren't projected on, so their neighbours' counts and shares take in part of that weight.", "The d shell of La is wide enough to take in part of the neighbours' states, so its weight in the filled states and at the Fermi level can be too high.", "The f shell of La is empty in the free atom, so its count is mixed in from other states, and its weight in the filled states and at the Fermi level depends much on the projection."], "caution": "The crystal's structure or ground state is in some doubt; see the notes after the results.", "values": {"filled_shells": {"La 5d": {"electrons_per_atom": 2.2, "centre_eV": -3.54, "lower_mark_eV": -9.3, "upper_mark_eV": -0.9}, "La 4f": {"electrons_per_atom": 0.2, "centre_eV": -1.8, "lower_mark_eV": -5.7, "upper_mark_eV": -0.2}, "Ni 3d": {"electrons_per_atom": 8.9, "centre_eV": -2.5, "lower_mark_eV": -3.8, "upper_mark_eV": -1.4}, "Ge 4s": {"electrons_per_atom": 1.4, "centre_eV": -8.69, "lower_mark_eV": -11.5, "upper_mark_eV": -3.5}, "Ge 4p": {"electrons_per_atom": 2.7, "centre_eV": -3.58, "lower_mark_eV": -8.1, "upper_mark_eV": -1.1}}, "states_at_the_fermi_level_per_eV_per_atom": 0.22, "mean_states_per_eV_per_atom_in_ranges_from_the_fermi_level": {"−1.5 to 0 eV": 0.39, "−0.3 to 0 eV": 0.3, "0 to 0.3 eV": 0.19, "0 to 1.5 eV": 0.53}, "shares_at_the_fermi_level_percent": {"Ge 4p": 45, "Ni 3d": 18, "La 5d": 15, "Ge 4s": 9, "La 4f": 7, "the rest": 6}, "states_at_the_fermi_level_per_eV_per_atom_of_its_element": {"La 5d": 0.17, "La 4f": 0.083, "Ni 3d": 0.2, "Ge 4s": 0.035, "Ge 4p": 0.17}}, "structure": {"cell": {"a": 4.407, "c": 9.68}, "sites": [["La", "2a", 0, 0, 0], ["Ni", "2a", 0, 0, 0.338], ["Ge", "2a", 0, 0, 0.5808], ["Ge", "4b", 0, 0.5, 0.242]], "relaxed_in": "r²SCAN", "starting_structure": "a calculated one from the Materials Project"}, "ground_state": {"method": "r²SCAN", "program": "our DFT code", "energy_above_hull_meV_per_atom": 12, "magnetic_order": "none"}, "notes_on_the_results": {"notes": ["Within 1.5 eV of the Fermi level the density of states, per eV and atom and averaged over about 0.1 eV, is highest (0.93) at the upper end of that range. Within 1.5 eV of the Fermi level it is lowest (0.17) at +0.35 eV.", "The remaining notes are on the crystal's structure and ground state.", "Learned potentials relaxed some other structures of this formula and put them higher, and DFT didn't calculate them, so one may still be lower."]}, "run_times": {"this_property": ["Our DFT code, r²SCAN single point with density of states (5 atoms, 9×9×9 k-mesh, 16×16×16 k-mesh for the density of states): 58 s on 4 vCPUs (AMD EPYC)."]}}